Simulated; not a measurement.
{"material": "amorphous Si₀.₆Y₀.₄O₁.₈ on 3C-SiC", "family": "amorphous insulators on silicon, germanium and other cubic channels", "design": {"channel": "3C-SiC", "host": "Si", "guest": "Y", "share": 0.4, "nitrogen": 0}, "what": "one cell of amorphous Si₀.₆Y₀.₄O₁.₈", "formula": "Y16O72Si24", "method": "Quenched from the melt with the learned potential PET-MAD, which also gave the vibrations, and relaxed with its cell in r²SCAN (our DFT code). The gap with vibrations is from one snapshot, so its difference from the gap at rest is noisy. A gap is at Γ. It passes over one filled level for every 20 anions, and up to as many empty ones that are spread over fewer than ten atoms. The optical permittivity is from r²SCAN in VASP.", "check_against_measurements": {"summary": "This method failed its check, against internal photoemission from one group on 12 channels and photoemission from seven groups on silicon. Between channels, a change in the insulator's conduction edge over the channel's valence edge was 0.68 eV off (root mean square), where 0.5 was allowed and predicting no change gives 0.70. A change of insulator was 0.69 eV off for electrons, against 0.64, and 0.87 for holes, against 0.92. Without silica, both were about twice as far off as predicting no change. Against internal photoemission, the conduction edges of insulators other than silica lay 0.5 eV too low on silicon, on average, and 0.5 eV too high on germanium. Barriers for holes were 0.7 eV too high on average, and Al₂O₃'s and HfO₂'s on silicon 0.9 to 2.3 eV too high. Nine of the alloy channels weren't compared, SiGe among them. The channel's gap, which the barrier for electrons subtracts, is unchecked, as are the density, the permittivity and the bonds.", "properties": {}}, "caveats": ["By our own rule, a cell is partly crystallised if its cations' strongest Bragg peak is over half a perfect crystal's. Glassy ones have 0.15 to 0.4 of it, and some lie between.", "The hybrid's gaps of these glasses can miss those of real films by about 2 eV either way. Silica's is 9.9 eV against a measured 8.9 (Afanas'ev and Stesmans, 2000)."], "quench_ps": 13.8, "partly_crystallised": false, "density_g_cm3": 3.354, "optical_permittivity_zz": 2.722, "gap_ev": {"r2scan": 4.84, "hse06": 5.942, "dielectric_dependent_pbe0": 7.843, "dielectric_dependent_pbe0_with_vibrations": 7.568}, "cations": {"Si": {"anions_around": 4.0, "median_bond_angstrom": 1.629}, "Y": {"anions_around": 6.375, "median_bond_angstrom": 2.296}}, "largest_force_left_ev_angstrom": 0.043, "structure_from_learned_potential": {"lattice_angstrom": [[11.719, 0.0, 0.0], [0.0, 11.719, 0.0], [0.0, 0.0, 11.719]], "sites_fractional": [["Si", 0.3821, 0.4859, 0.3799], ["O", 0.8355, 0.2473, 0.7128], ["Y", 0.7199, 0.7351, 0.7017], ["O", 0.8955, 0.5837, 0.4627], ["Y", 0.7882, 0.4299, 0.7448], ["Si", 0.7498, 0.6563, 0.9676], ["Si", 0.4542, 0.4397, 0.1535], ["O", 0.1364, 0.2343, 0.3213], ["O", 0.5431, 0.2534, 0.497], ["O", 0.9876, 0.8391, 0.129], ["O", 0.4128, 0.7384, 0.5445], ["Si", 0.1414, 0.5491, 0.3396], ["Y", 0.601, 0.8972, 0.9597], ["O", 0.0502, 0.4964, 0.8934], ["O", 0.9093, 0.0983, 0.0447], ["O", 0.0476, 0.9282, 0.6623], ["O", 0.8561, 0.0388, 0.6921], ["Y", 0.1051, 0.3476, 0.8116], ["O", 0.111, 0.4921, 0.462], ["Si", 0.8157, 0.2906, 0.2772], ["O", 0.0883, 0.676, 0.3239], ["O", 0.415, 0.4001, 0.2789], ["Si", 0.9603, 0.5509, 0.5834], ["Si", 0.6908, 0.4767, 0.156], ["O", 0.422, 0.2401, 0.889], ["O", 0.8536, 0.8467, 0.5672], ["O", 0.2144, 0.2911, 0.9419], ["O", 0.2397, 0.9766, 0.7956], ["O", 0.2474, 0.6034, 0.7867], ["O", 0.9729, 0.4208, 0.6321], ["Y", 0.184, 0.0552, 0.401], ["Y", 0.2537, 0.5422, 0.6128], ["O", 0.4585, 0.5688, 0.8614], ["O", 0.432, 0.4586, 0.6703], ["O", 0.9855, 0.169, 0.5518], ["Si", 0.8642, 0.1569, 0.6121], ["Si", 0.6753, 0.2779, 0.4959], ["O", 0.2442, 0.0049, 0.2247], ["Y", 0.8229, 0.1772, 0.8836], ["O", 0.8589, 0.5987, 0.6747], ["O", 0.6246, 0.9223, 0.7565], ["O", 0.7874, 0.7449, 0.0692], ["Y", 0.1061, 0.3055, 0.5129], ["Si", 0.3434, 0.6488, 0.8715], ["O", 0.7011, 0.5451, 0.036], ["O", 0.8268, 0.3555, 0.914], ["Si", 0.9091, 0.9096, 0.6779], ["Si", 0.5188, 0.6991, 0.4629], ["Y", 0.6417, 0.7686, 0.214], ["Y", 0.9574, 0.7753, 0.4296], ["O", 0.9419, 0.3315, 0.3218], ["Si", 0.0286, 0.169, 0.0267], ["O", 0.5191, 0.1406, 0.7197], ["O", 0.6888, 0.5697, 0.2577], ["Y", 0.9309, 0.4618, 0.0258], ["Si", 0.3465, 0.8632, 0.5617], ["Si", 0.0619, 0.3214, 0.2486], ["O", 0.877, 0.8237, 0.7806], ["Si", 0.1566, 0.8808, 0.7347], ["O", 0.9419, 0.6077, 0.142], ["O", 0.3706, 0.7886, 0.8526], ["O", 0.5069, 0.7759, 0.0741], ["O", 0.3771, 0.383, 0.058], ["O", 0.2395, 0.8206, 0.6402], ["O", 0.2092, 0.3682, 0.6629], ["O", 0.3182, 0.7559, 0.1999], ["O", 0.6409, 0.5551, 0.7398], ["O", 0.1118, 0.4521, 0.2402], ["O", 0.5836, 0.3557, 0.8008], ["O", 0.0139, 0.2055, 0.8956], ["O", 0.2966, 0.9422, 0.0163], ["O", 0.4327, 0.9485, 0.6334], ["O", 0.2797, 0.5719, 0.3432], ["O", 0.4922, 0.565, 0.4205], ["Y", 0.717, 0.5299, 0.4434], ["O", 0.7187, 0.3338, 0.3687], ["O", 0.758, 0.1686, 0.5216], ["Y", 0.3871, 0.2743, 0.5939], ["Y", 0.8503, 0.9937, 0.1851], ["O", 0.5832, 0.3939, 0.1408], ["O", 0.1189, 0.8028, 0.8384], ["O", 0.6385, 0.1509, 0.9064], ["O", 0.3314, 0.4132, 0.4819], ["O", 0.0284, 0.2845, 0.1147], ["O", 0.6875, 0.9361, 0.1235], ["O", 0.7969, 0.3846, 0.1697], ["O", 0.709, 0.392, 0.5697], ["O", 0.3009, 0.921, 0.4494], ["O", 0.8105, 0.1585, 0.2529], ["O", 0.1303, 0.0846, 0.0566], ["Si", 0.901, 0.7352, 0.1556], ["Si", 0.3951, 0.6953, 0.1087], ["O", 0.4503, 0.9871, 0.8637], ["O", 0.5413, 0.7828, 0.3592], ["O", 0.3121, 0.6514, 0.0057], ["O", 0.6675, 0.7343, 0.8912], ["Si", 0.5129, 0.9984, 0.7333], ["O", 0.0513, 0.919, 0.3594], ["Si", 0.3287, 0.918, 0.8839], ["Si", 0.3358, 0.2688, 0.993], ["Y", 0.1573, 0.8295, 0.2249], ["Si", 0.258, 0.0514, 0.0974], ["O", 0.8367, 0.7827, 0.2755], ["O", 0.065, 0.6366, 0.6204], ["O", 0.639, 0.6812, 0.5313], ["O", 0.3421, 0.1589, 0.0801], ["Si", 0.5237, 0.4877, 0.7668], ["O", 0.2465, 0.1777, 0.5249], ["O", 0.8554, 0.6028, 0.9016], ["Y", 0.0139, 0.6609, 0.8078], ["Si", 0.5469, 0.223, 0.8362], ["O", 0.4585, 0.5778, 0.1535]]}, "structure_after_r2scan": {"lattice_angstrom": [[11.902, 0.042, -0.142], [0.042, 11.148, -0.135], [-0.142, -0.135, 12.124]], "sites_fractional": [["Si", 0.3842, 0.4992, 0.3885], ["O", 0.8488, 0.2513, 0.7029], ["Y", 0.7028, 0.7403, 0.7052], ["O", 0.8945, 0.6069, 0.4664], ["Y", 0.7811, 0.4287, 0.7369], ["Si", 0.7316, 0.6474, 0.9664], ["Si", 0.4478, 0.443, 0.1686], ["O", 0.1175, 0.2427, 0.3307], ["O", 0.5428, 0.2424, 0.4908], ["O", 0.986, 0.8186, 0.1138], ["O", 0.4209, 0.7499, 0.5356], ["Si", 0.1502, 0.5624, 0.3523], ["Y", 0.6076, 0.9172, 0.9647], ["O", 0.0386, 0.5018, 0.8959], ["O", 0.9241, 0.0978, 0.0349], ["O", 0.0518, 0.914, 0.6659], ["O", 0.8658, 0.0405, 0.6888], ["Y", 0.1623, 0.3788, 0.8359], ["O", 0.1223, 0.505, 0.4686], ["Si", 0.8151, 0.2943, 0.2749], ["O", 0.0887, 0.6903, 0.3302], ["O", 0.4012, 0.406, 0.2867], ["Si", 0.9478, 0.5623, 0.5854], ["Si", 0.6825, 0.4732, 0.1552], ["O", 0.4956, 0.2313, 0.953], ["O", 0.8629, 0.8498, 0.5586], ["O", 0.281, 0.2606, 0.9075], ["O", 0.2371, 0.9642, 0.7953], ["O", 0.2548, 0.562, 0.809], ["O", 0.9496, 0.42, 0.5985], ["Y", 0.1745, 0.0629, 0.3903], ["Y", 0.246, 0.5511, 0.622], ["O", 0.4665, 0.5544, 0.8742], ["O", 0.4256, 0.4414, 0.6868], ["O", 0.9815, 0.1559, 0.5367], ["Si", 0.8674, 0.1562, 0.6024], ["Si", 0.672, 0.2747, 0.4892], ["O", 0.2381, 0.0059, 0.219], ["Y", 0.8489, 0.1628, 0.8625], ["O", 0.8477, 0.604, 0.6742], ["O", 0.6048, 0.9133, 0.7384], ["O", 0.7816, 0.7345, 0.0663], ["Y", 0.092, 0.3112, 0.5203], ["Si", 0.3484, 0.6301, 0.8837], ["O", 0.678, 0.5381, 0.0356], ["O", 0.8083, 0.3404, 0.9005], ["Si", 0.9142, 0.9043, 0.6718], ["Si", 0.5269, 0.7134, 0.4583], ["Y", 0.6418, 0.7773, 0.2102], ["Y", 0.95, 0.7931, 0.4128], ["O", 0.9321, 0.3606, 0.3167], ["Si", 0.0349, 0.1819, 0.0334], ["O", 0.5046, 0.1449, 0.7358], ["O", 0.6937, 0.5731, 0.2543], ["Y", 0.9208, 0.4378, 0.0081], ["Si", 0.3337, 0.8611, 0.5624], ["Si", 0.0539, 0.3388, 0.2574], ["O", 0.8702, 0.8287, 0.7743], ["Si", 0.1589, 0.8598, 0.7346], ["O", 0.9306, 0.5825, 0.137], ["O", 0.3642, 0.7725, 0.8516], ["O", 0.5044, 0.79, 0.077], ["O", 0.3709, 0.385, 0.0712], ["O", 0.244, 0.7935, 0.6438], ["O", 0.1924, 0.375, 0.6635], ["O", 0.3141, 0.7668, 0.1944], ["O", 0.6286, 0.5579, 0.7353], ["O", 0.1209, 0.4647, 0.2528], ["O", 0.5941, 0.3489, 0.8016], ["O", 0.0265, 0.2511, 0.9185], ["O", 0.2927, 0.9368, 0.0116], ["O", 0.4061, 0.9623, 0.6354], ["O", 0.2846, 0.5938, 0.3564], ["O", 0.5021, 0.5726, 0.4144], ["Y", 0.7221, 0.5367, 0.4378], ["O", 0.7184, 0.3286, 0.3663], ["O", 0.7556, 0.1635, 0.5217], ["Y", 0.3895, 0.2699, 0.584], ["Y", 0.8696, 0.9896, 0.1784], ["O", 0.5733, 0.3897, 0.1603], ["O", 0.1226, 0.781, 0.8341], ["O", 0.6677, 0.1184, 0.8807], ["O", 0.3421, 0.4324, 0.4936], ["O", 0.0284, 0.2945, 0.1273], ["O", 0.6969, 0.9431, 0.1203], ["O", 0.7842, 0.3725, 0.1622], ["O", 0.6999, 0.3974, 0.5609], ["O", 0.2677, 0.9128, 0.4597], ["O", 0.8307, 0.1556, 0.2548], ["O", 0.1436, 0.1013, 0.0509], ["Si", 0.8952, 0.7184, 0.147], ["Si", 0.3972, 0.7051, 0.1118], ["O", 0.4447, 0.9802, 0.8629], ["O", 0.5525, 0.7968, 0.3577], ["O", 0.3203, 0.6442, 0.0123], ["O", 0.6593, 0.7419, 0.8948], ["Si", 0.4951, 0.9955, 0.7339], ["O", 0.03, 0.94, 0.3229], ["Si", 0.3258, 0.9091, 0.8846], ["Si", 0.3732, 0.2576, 0.0028], ["Y", 0.1484, 0.8264, 0.213], ["Si", 0.2624, 0.0498, 0.0973], ["O", 0.8389, 0.7825, 0.2612], ["O", 0.0568, 0.6301, 0.6425], ["O", 0.6424, 0.6923, 0.5305], ["O", 0.3573, 0.1508, 0.0915], ["Si", 0.5236, 0.4786, 0.7719], ["O", 0.2425, 0.1839, 0.5156], ["O", 0.8295, 0.5873, 0.8958], ["Y", 0.9858, 0.6632, 0.8144], ["Si", 0.5698, 0.2131, 0.8456], ["O", 0.4612, 0.5879, 0.1661]]}, "run_times": ["r²SCAN and HSE06 on the channel's crystal in our DFT code (8 atoms): 9 s on 16 vCPUs (AMD EPYC).", "melt, quench and vibrations of the glass with PET-MAD, 6 runs (112 atoms): 1,840 to 2,457 s each on 4 vCPUs (AMD EPYC).", "r²SCAN relaxation of the glass in our DFT code, 6 runs (112 atoms): 93 to 392 s each on 16 vCPUs (AMD EPYC, Intel Xeon).", "levels of the glass in our DFT code, once with HSE06 and twice with dielectric-dependent PBE0, 6 runs (112 atoms): 180 to 493 s each on 16 vCPUs (AMD EPYC, Intel Xeon).", "melt and quench of the insulator on the channel with PET-MAD, 10 runs (234 atoms): 1,128 to 1,567 s each on 16 vCPUs (AMD EPYC).", "r²SCAN relaxation of the stack in our DFT code, 10 runs (234 atoms): 71 to 448 s each on 16 vCPUs (AMD EPYC, Intel Xeon)."]}